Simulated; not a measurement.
{"material": "amorphous Ta₀.₆Ti₀.₄O₂.₃ on InGaAs₂", "family": "amorphous insulators on silicon, germanium and other cubic channels", "design": {"channel": "InGaAs2", "host": "Ta", "guest": "Ti", "share": 0.4, "nitrogen": 0}, "what": "one cell of amorphous Ta₀.₆Ti₀.₄O₂.₃", "formula": "Ta18Ti12O69", "method": "Quenched from the melt with the learned potential PET-MAD, which also gave the vibrations, and relaxed with its cell in r²SCAN (our DFT code). The gap with vibrations is from one snapshot, so its difference from the gap at rest is noisy. A gap is at Γ. It passes over one filled level for every 20 anions, and up to as many empty ones that are spread over fewer than ten atoms. The optical permittivity is from r²SCAN in VASP.", "check_against_measurements": {"summary": "This method failed its check, against internal photoemission from one group on 12 channels and photoemission from seven groups on silicon. Between channels, a change in the insulator's conduction edge over the channel's valence edge was 0.68 eV off (root mean square), where 0.5 was allowed and predicting no change gives 0.70. A change of insulator was 0.69 eV off for electrons, against 0.64, and 0.87 for holes, against 0.92. Without silica, both were about twice as far off as predicting no change. Against internal photoemission, the conduction edges of insulators other than silica lay 0.5 eV too low on silicon, on average, and 0.5 eV too high on germanium. Barriers for holes were 0.7 eV too high on average, and Al₂O₃'s and HfO₂'s on silicon 0.9 to 2.3 eV too high. Nine of the alloy channels weren't compared, SiGe among them. The channel's gap, which the barrier for electrons subtracts, is unchecked, as are the density, the permittivity and the bonds.", "properties": {}}, "caveats": ["By our own rule, a cell is partly crystallised if its cations' strongest Bragg peak is over half a perfect crystal's. Glassy ones have 0.15 to 0.4 of it, and some lie between.", "The hybrid's gaps of these glasses can miss those of real films by about 2 eV either way. Silica's is 9.9 eV against a measured 8.9 (Afanas'ev and Stesmans, 2000)."], "quench_ps": 14.7, "partly_crystallised": false, "density_g_cm3": 5.703, "optical_permittivity_zz": 4.282, "gap_ev": {"r2scan": 3.619, "hse06": 4.776, "dielectric_dependent_pbe0": 5.385, "dielectric_dependent_pbe0_with_vibrations": 5.084}, "cations": {"Ta": {"anions_around": 5.833, "median_bond_angstrom": 1.975}, "Ti": {"anions_around": 5.25, "median_bond_angstrom": 1.905}}, "largest_force_left_ev_angstrom": 0.026, "structure_from_learned_potential": {"lattice_angstrom": [[11.282, 0.0, 0.0], [0.0, 11.282, 0.0], [0.0, 0.0, 11.282]], "sites_fractional": [["Ta", 0.2481, 0.4007, 0.2724], ["O", 0.2993, 0.7114, 0.1887], ["O", 0.0774, 0.3291, 0.836], ["O", 0.4099, 0.9074, 0.0715], ["Ta", 0.2405, 0.1736, 0.4746], ["Ti", 0.6606, 0.1296, 0.9978], ["Ti", 0.8004, 0.8831, 0.6115], ["Ta", 0.2242, 0.727, 0.8056], ["O", 0.9585, 0.9807, 0.9218], ["O", 0.1782, 0.8599, 0.6889], ["O", 0.0867, 0.7775, 0.0751], ["Ti", 0.8973, 0.2239, 0.4813], ["O", 0.0651, 0.7695, 0.8499], ["O", 0.8522, 0.7684, 0.9468], ["O", 0.3214, 0.4485, 0.0635], ["Ti", 0.6996, 0.4135, 0.4322], ["Ti", 0.3826, 0.5972, 0.0679], ["O", 0.2894, 0.6909, 0.9615], ["Ta", 0.0246, 0.4828, 0.7908], ["O", 0.9214, 0.377, 0.4253], ["O", 0.2072, 0.9657, 0.1775], ["O", 0.9012, 0.2136, 0.6697], ["O", 0.0521, 0.1087, 0.1071], ["O", 0.7278, 0.7636, 0.2845], ["O", 0.2224, 0.3422, 0.4233], ["Ta", 0.6224, 0.4959, 0.9164], ["O", 0.3504, 0.5515, 0.3587], ["O", 0.3237, 0.1732, 0.0554], ["Ti", 0.775, 0.5968, 0.687], ["Ta", 0.0725, 0.2279, 0.6989], ["Ta", 0.9181, 0.0241, 0.0753], ["O", 0.0657, 0.1837, 0.5178], ["O", 0.4167, 0.3616, 0.2485], ["O", 0.9073, 0.9079, 0.1921], ["Ta", 0.3204, 0.8756, 0.5855], ["Ta", 0.5726, 0.0863, 0.5303], ["O", 0.5546, 0.3465, 0.987], ["Ta", 0.4202, 0.9594, 0.9164], ["O", 0.4081, 0.1815, 0.5336], ["O", 0.3729, 0.2988, 0.8441], ["Ta", 0.9689, 0.5206, 0.51], ["O", 0.5163, 0.0983, 0.9215], ["O", 0.7205, 0.5137, 0.0477], ["O", 0.4819, 0.5742, 0.9375], ["O", 0.7339, 0.267, 0.5409], ["O", 0.7349, 0.2095, 0.8615], ["Ti", 0.4905, 0.4873, 0.318], ["O", 0.602, 0.1071, 0.3723], ["O", 0.5942, 0.1557, 0.1385], ["O", 0.6341, 0.4198, 0.7595], ["O", 0.5473, 0.4154, 0.4603], ["O", 0.7198, 0.9732, 0.9943], ["Ti", 0.3995, 0.3099, 0.0047], ["O", 0.7319, 0.8828, 0.7635], ["O", 0.7066, 0.3191, 0.2944], ["Ti", 0.0458, 0.9267, 0.7898], ["Ta", 0.2022, 0.6691, 0.351], ["O", 0.1023, 0.0847, 0.7674], ["O", 0.3628, 0.7588, 0.7075], ["O", 0.715, 0.0172, 0.5722], ["O", 0.0432, 0.4046, 0.628], ["O", 0.0746, 0.7662, 0.3182], ["O", 0.5251, 0.8476, 0.8682], ["O", 0.8752, 0.656, 0.1583], ["O", 0.9425, 0.9191, 0.6738], ["O", 0.172, 0.5733, 0.7663], ["Ti", 0.9653, 0.6876, 0.0214], ["O", 0.2424, 0.2453, 0.6525], ["Ta", 0.6975, 0.8232, 0.9121], ["Ta", 0.7475, 0.2951, 0.7238], ["O", 0.9439, 0.6032, 0.6714], ["Ta", 0.3981, 0.1945, 0.7169], ["O", 0.9033, 0.6312, 0.4053], ["Ta", 0.8937, 0.7845, 0.319], ["O", 0.853, 0.4219, 0.7794], ["O", 0.8084, 0.1482, 0.108], ["O", 0.3634, 0.0405, 0.7557], ["Ti", 0.7092, 0.1707, 0.2581], ["O", 0.5673, 0.1902, 0.6818], ["O", 0.995, 0.549, 0.9415], ["Ti", 0.2066, 0.135, 0.1613], ["O", 0.1619, 0.2939, 0.1849], ["O", 0.1213, 0.5863, 0.4765], ["O", 0.8506, 0.1393, 0.3615], ["O", 0.475, 0.951, 0.5516], ["O", 0.8702, 0.8718, 0.4516], ["O", 0.6394, 0.7406, 0.0578], ["O", 0.6936, 0.6371, 0.8308], ["Ta", 0.6969, 0.6381, 0.1747], ["O", 0.2639, 0.1355, 0.3179], ["O", 0.1526, 0.5362, 0.2495], ["Ta", 0.2441, 0.8384, 0.0862], ["O", 0.7465, 0.7244, 0.6049], ["O", 0.511, 0.5858, 0.1737], ["O", 0.2391, 0.0131, 0.5285], ["O", 0.2929, 0.7755, 0.4586], ["O", 0.6651, 0.5372, 0.318], ["O", 0.2508, 0.9022, 0.9141], ["O", 0.7793, 0.4944, 0.5585]]}, "structure_after_r2scan": {"lattice_angstrom": [[11.214, -0.236, 0.019], [-0.236, 11.429, 0.056], [0.019, 0.056, 11.217]], "sites_fractional": [["Ta", 0.2428, 0.403, 0.2685], ["O", 0.301, 0.7138, 0.1905], ["O", 0.0757, 0.3316, 0.8406], ["O", 0.4164, 0.9055, 0.0658], ["Ta", 0.2397, 0.1757, 0.4772], ["Ti", 0.6678, 0.1213, 0.9984], ["Ti", 0.8012, 0.8834, 0.6038], ["Ta", 0.2197, 0.732, 0.8067], ["O", 0.9611, 0.9726, 0.9213], ["O", 0.1748, 0.8619, 0.6874], ["O", 0.089, 0.777, 0.0763], ["Ti", 0.897, 0.223, 0.4832], ["O", 0.0602, 0.7707, 0.849], ["O", 0.85, 0.7635, 0.9476], ["O", 0.3111, 0.4578, 0.0685], ["Ti", 0.7, 0.41, 0.4278], ["Ti", 0.3827, 0.6021, 0.0649], ["O", 0.2897, 0.6949, 0.9619], ["Ta", 0.0206, 0.4816, 0.7962], ["O", 0.9203, 0.3761, 0.4303], ["O", 0.2158, 0.9674, 0.1766], ["O", 0.8969, 0.2182, 0.6721], ["O", 0.0559, 0.1023, 0.1032], ["O", 0.7281, 0.7569, 0.2863], ["O", 0.2195, 0.3404, 0.4199], ["Ta", 0.6181, 0.4958, 0.9161], ["O", 0.3506, 0.5516, 0.3612], ["O", 0.3294, 0.1774, 0.0573], ["Ti", 0.7719, 0.5974, 0.683], ["Ta", 0.0712, 0.2327, 0.7024], ["Ta", 0.918, 0.0164, 0.0743], ["O", 0.0638, 0.185, 0.5225], ["O", 0.4128, 0.366, 0.2458], ["O", 0.9112, 0.9023, 0.1924], ["Ta", 0.3186, 0.8815, 0.5812], ["Ta", 0.5794, 0.0966, 0.5316], ["O", 0.5457, 0.3528, 0.9967], ["Ta", 0.4251, 0.9535, 0.9077], ["O", 0.4096, 0.1862, 0.5357], ["O", 0.3731, 0.3006, 0.8458], ["Ta", 0.9712, 0.5195, 0.5146], ["O", 0.5245, 0.0892, 0.9193], ["O", 0.7197, 0.5172, 0.0454], ["O", 0.4773, 0.5722, 0.933], ["O", 0.7267, 0.2574, 0.5391], ["O", 0.7354, 0.2116, 0.8657], ["Ti", 0.4884, 0.4868, 0.3209], ["O", 0.6024, 0.1115, 0.3709], ["O", 0.5996, 0.1545, 0.1358], ["O", 0.6304, 0.415, 0.7647], ["O", 0.5462, 0.4053, 0.4574], ["O", 0.7286, 0.9675, 0.9932], ["Ti", 0.3895, 0.3207, 0.0085], ["O", 0.7364, 0.8753, 0.7583], ["O", 0.7173, 0.3191, 0.2903], ["Ti", 0.0465, 0.9287, 0.7863], ["Ta", 0.206, 0.6686, 0.3484], ["O", 0.0979, 0.0903, 0.7698], ["O", 0.3602, 0.7717, 0.7084], ["O", 0.7141, 0.0146, 0.5689], ["O", 0.0448, 0.4071, 0.6321], ["O", 0.0785, 0.7616, 0.3174], ["O", 0.5285, 0.8436, 0.8633], ["O", 0.8754, 0.6564, 0.1604], ["O", 0.9432, 0.9255, 0.6678], ["O", 0.1686, 0.5786, 0.7681], ["Ti", 0.9658, 0.6878, 0.02], ["O", 0.2424, 0.2485, 0.6538], ["Ta", 0.6988, 0.8201, 0.9091], ["Ta", 0.7429, 0.2942, 0.7245], ["O", 0.943, 0.6005, 0.6724], ["Ta", 0.3977, 0.1991, 0.7184], ["O", 0.9034, 0.6278, 0.4092], ["Ta", 0.8977, 0.7766, 0.3189], ["O", 0.8511, 0.4202, 0.7837], ["O", 0.8146, 0.1409, 0.1091], ["O", 0.3605, 0.0464, 0.7583], ["Ti", 0.7147, 0.1719, 0.2563], ["O", 0.5702, 0.1932, 0.6876], ["O", 0.9948, 0.5495, 0.9461], ["Ti", 0.2088, 0.1342, 0.1616], ["O", 0.162, 0.2914, 0.1803], ["O", 0.1234, 0.5866, 0.4787], ["O", 0.8524, 0.1391, 0.3617], ["O", 0.4729, 0.9625, 0.5539], ["O", 0.8748, 0.8682, 0.4479], ["O", 0.6359, 0.7389, 0.0564], ["O", 0.6916, 0.6356, 0.8266], ["Ta", 0.6943, 0.6379, 0.1729], ["O", 0.2594, 0.1376, 0.3198], ["O", 0.1482, 0.5347, 0.2522], ["Ta", 0.248, 0.8408, 0.0878], ["O", 0.7485, 0.7213, 0.598], ["O", 0.5095, 0.5867, 0.1757], ["O", 0.2361, 0.0161, 0.5286], ["O", 0.2949, 0.78, 0.4553], ["O", 0.6652, 0.5318, 0.3166], ["O", 0.2499, 0.9016, 0.9145], ["O", 0.7743, 0.4851, 0.563]]}, "run_times": ["r²SCAN and HSE06 on the channel's crystal in our DFT code (8 atoms): 279 s on 16 vCPUs (AMD EPYC).", "melt, quench and vibrations of the glass with PET-MAD, 6 runs (99 atoms): 1,526 to 2,087 s each on 4 vCPUs (AMD EPYC).", "r²SCAN relaxation of the glass in our DFT code, 6 runs (99 atoms): 142 to 1,364 s each on 16 vCPUs (AMD EPYC, Intel Xeon).", "levels of the glass in our DFT code, once with HSE06 and twice with dielectric-dependent PBE0, 6 runs (99 atoms): 264 to 452 s each on 16 vCPUs (AMD EPYC, Intel Xeon).", "melt and quench of the insulator on the channel with PET-MAD, 10 runs (232 atoms): 545 to 1,376 s each on 16 vCPUs (AMD EPYC, Intel Xeon).", "r²SCAN relaxation of the stack in our DFT code, 10 runs (232 atoms): 295 to 600 s each on 16 vCPUs (AMD EPYC, Intel Xeon)."]}